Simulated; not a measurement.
{"material": "amorphous SiO₂/largely crystalline HfO₂ with an oxide layer of 50% C and 50% Y", "family": "dipole layers between amorphous silica and largely crystalline hafnia", "design": {"dopant": "Y", "codopant": "C", "share": 50}, "added_cations_1e14_per_cm2": {"C": 3.63, "Y": 3.63}, "method": "Learned potentials made this structure. NEP89 quenched the two films, and PET-MAD relaxed them, and then, with every mass set to 25 u, melted the middle of the stack at 5000 K, held it at 3200 K for 4.5 ps, cooled it to 1400 K in 9 ps and then to 100 K, and relaxed it. r²SCAN at 500 eV (PAW, Γ point, dipole correction) then relaxed it for up to 12 steps, towards 0.12 eV/Å. Atoms tagged 0 stayed where the potentials put them, and those tagged 2 moved as one body. The undoped stacks' and crystalline oxides' values were calculated beforehand in the DFT code, with the same PAW files. A threshold shift is the vacuum step of a blank, which is the same stack with a layer of HfO₂, less this stack's. In trials with C alone, no chain of bonds joined the silica to the hafnia in 12 of 16 cells. The shift of such a cell is that of two separate faces with the oxide between them, and not of a bonded gate stack. About half of the carbon was free CO₂.", "check_against_measurements": "This method missed its check: for six elements, differences between mean shifts were 0.32 V off, where 0.25 was allowed and predicting no change gives 0.44. That supports a large change's direction, and not its size. The other quantities are unchecked. No measured shift was compared for C. Measured with Y alone, in other stacks: −0.14 V for 0.1 nm of its oxide, and −0.22 V for 0.7 nm (Zheng et al., IEEE Transactions on Electron Devices, 2022).", "limits": "There is no silicon channel, gate metal or fixed charge, and the layer was put at the interface by hand. The potentials have no explicit long-range electrostatics. PET-MAD's energies favour large dipoles more than r²SCAN's do, so it probably exaggerates differences between layers. The slab's free faces can set its gap. The melt's height is fixed by an assumed volume for each oxide, which the added thickness mostly repeats.", "note": "This is one small glass. Its step scatters from glass to glass by 0.6 to 1.2 V, depending on the layer, so only the mean of many is a prediction. A state's shares are as the DFT code divides it among the atoms, and another division would give other shares.", "zero_of_the_shifts": "The blank only adds HfO₂ to HfO₂, which should shift nothing, yet its vacuum step lies 0.26 ± 0.05 V from that of the stack with no layer, for an unknown cause. So the zero of these shifts is unsure by about that much, and those from the blank were mostly more negative than the measured ones.", "threshold_shift_of_all_cells_V": {"mean": -0.481, "standard_error": 0.088, "cells": 124, "mean_from_the_stack_with_no_layer": -0.215}, "r2SCAN": {"vacuum_step_hafnia_less_silica_eV": -0.574, "slab_gap_eV": 4.119, "highest_filled_state_shares": {"O": 0.95, "Si": 0.0, "Hf": 0.01, "Y": 0.02, "C": 0.01}, "lowest_empty_state_shares": {"O": 0.41, "Si": 0.0, "Hf": 0.58, "Y": 0.0, "C": 0.0}, "threshold_shift_V": -0.997, "largest_force_left_eV_per_angstrom": 0.325, "dopants": {"C": {"effective_coordination_number": 2.67, "oxygen_bond_angstrom": 1.251, "share_of_its_oxygens_on_Si": 0.18, "share_of_its_oxygens_on_Hf": 0.18}, "Y": {"effective_coordination_number": 4.71, "oxygen_bond_angstrom": 2.255, "share_of_its_oxygens_on_Si": 0.25, "share_of_its_oxygens_on_Hf": 0.38}}, "Si_O_Si_bridges": 45, "oxygens_on_one_Si": 6, "O_O_bonds": 0}, "structure_from_the_learned_potentials": {"cell_angstrom": [10.5, 10.5, 30.0], "elements": "O Si Si O O Si Si O O Si O O O O O O Si Si O O O O O Si O O O O O Si O O Si Si Si O O O O O Si O Si O O Si O Si O O O O O O Si Si Si O Si O Si O O O O O Si Si Si O O O O O O O Hf O O Hf Hf O Hf O Hf O O Hf O O O Hf O O Hf O Hf O O Hf O O O O Hf O O O Hf Hf O O O Hf O Hf O Hf O O O Hf O Hf O Hf O O O Hf O O Hf O O Hf O Hf O O O Hf O O O O O Y O O Y C O C O O Y Y O C O O O O C O", "tags": "0111011010010010000011001111000001011000110100110100011000110100110110001221211212112121121222211112112222122112222121112112211212111221221121221111111111111111111111", "positions_angstrom": [[3.617, 1.126, 7.517], [0.325, 0.358, 11.674], [8.1, 1.129, 12.036], [8.067, 0.989, 10.4], [2.63, 7.328, 5.69], [6.012, 6.553, 12.534], [2.548, 2.131, 11.586], [6.095, 4.151, 5.928], [2.0, 7.424, 12.437], [1.507, 3.139, 6.313], [9.418, 0.23, 6.144], [1.719, 8.217, 10.003], [2.141, 4.634, 6.074], [0.182, 6.115, 6.136], [6.14, 3.292, 10.394], [10.441, 2.784, 5.981], [6.279, 2.517, 6.118], [1.749, 6.162, 6.466], [7.219, 9.412, 6.996], [8.988, 1.961, 8.067], [3.694, 2.503, 12.656], [9.634, 1.006, 12.554], [2.459, 2.173, 5.416], [8.832, 9.543, 7.097], [6.467, 4.948, 12.694], [4.246, 8.379, 11.199], [10.209, 6.775, 11.179], [4.43, 6.488, 13.025], [9.32, 8.074, 6.701], [2.61, 7.685, 8.786], [4.846, 8.746, 6.457], [6.202, 2.205, 7.717], [6.778, 5.261, 6.918], [7.182, 9.309, 13.987], [9.443, 6.507, 7.072], [0.136, 0.958, 10.154], [7.62, 2.664, 12.358], [1.699, 2.822, 7.908], [9.465, 6.393, 8.704], [7.808, 2.2, 5.666], [0.895, 7.879, 11.347], [6.099, 6.651, 10.911], [3.26, 8.761, 6.234], [8.325, 4.881, 10.789], [5.09, 1.649, 5.401], [9.194, 1.832, 6.442], [2.984, 1.746, 10.075], [3.542, 7.887, 12.637], [9.324, 9.931, 8.596], [0.923, 9.938, 16.315], [3.969, 6.852, 9.1], [2.619, 8.9, 7.712], [6.53, 4.688, 8.418], [0.181, 9.262, 11.773], [7.158, 3.968, 11.492], [3.077, 2.262, 8.544], [6.088, 8.315, 7.363], [6.265, 6.781, 6.873], [9.613, 5.672, 10.154], [1.799, 0.818, 12.197], [3.602, 1.123, 5.886], [2.266, 5.16, 10.744], [8.343, 5.433, 6.573], [1.749, 6.509, 8.074], [7.228, 10.44, 12.722], [8.572, 8.905, 14.649], [5.746, 3.326, 8.795], [9.254, 0.889, 9.289], [5.077, 7.565, 10.062], [5.972, 8.356, 8.996], [3.092, 10.142, 5.384], [4.138, 3.494, 8.644], [4.463, 1.49, 18.597], [0.313, 7.954, 22.593], [0.362, 9.705, 24.548], [1.506, 9.608, 20.925], [1.728, 9.704, 23.073], [5.833, 5.351, 15.692], [7.495, 2.67, 17.122], [6.977, 2.697, 23.091], [0.108, 7.922, 20.418], [5.565, 0.952, 22.603], [7.865, 2.97, 18.997], [4.176, 2.688, 20.858], [9.568, 4.448, 24.183], [9.176, 4.592, 18.914], [8.42, 9.701, 24.613], [0.114, 4.407, 20.387], [1.478, 2.71, 20.966], [8.088, 4.447, 22.805], [1.5, 4.329, 18.978], [6.977, 6.198, 23.091], [3.163, 9.702, 24.607], [8.422, 6.201, 24.613], [1.728, 2.703, 23.07], [6.985, 0.903, 19.031], [5.279, 7.975, 20.475], [7.729, 6.19, 16.712], [3.98, 4.427, 18.934], [6.98, 9.699, 23.087], [1.412, 7.948, 18.91], [3.939, 7.865, 18.915], [5.607, 2.697, 24.564], [5.561, 4.446, 22.605], [1.726, 6.204, 23.073], [2.843, 7.954, 22.789], [9.448, 6.228, 20.802], [8.091, 7.949, 22.8], [9.567, 7.95, 24.183], [5.305, 4.495, 20.508], [6.713, 6.22, 21.001], [5.562, 7.942, 22.604], [8.421, 2.697, 24.616], [9.569, 0.95, 24.182], [5.607, 6.195, 24.564], [2.717, 9.514, 19.091], [0.311, 4.452, 22.592], [5.458, 1.021, 20.419], [9.56, 9.832, 20.273], [2.48, 5.232, 15.072], [0.364, 2.703, 24.549], [2.909, 2.723, 19.321], [6.739, 2.773, 20.854], [4.31, 4.451, 24.185], [5.606, 9.699, 24.554], [2.761, 6.137, 19.137], [1.456, 6.185, 20.835], [2.845, 0.951, 22.787], [6.691, 9.68, 20.946], [4.31, 7.95, 24.185], [4.183, 6.203, 20.729], [6.69, 7.874, 19.013], [0.344, 0.93, 20.504], [2.841, 4.456, 22.789], [0.363, 6.201, 24.55], [7.924, 9.516, 19.119], [0.316, 0.957, 22.591], [4.311, 0.95, 24.184], [4.217, 9.848, 20.433], [9.563, 2.415, 20.084], [8.094, 0.949, 22.796], [7.997, 6.215, 19.402], [3.164, 2.702, 24.6], [3.164, 6.204, 24.604], [1.353, 3.264, 11.507], [2.521, 0.641, 15.354], [9.242, 7.778, 18.726], [4.159, 4.101, 14.242], [3.711, 9.059, 13.654], [1.734, 0.948, 19.035], [4.235, 0.586, 14.016], [1.356, 4.374, 10.76], [0.23, 4.46, 10.058], [1.959, 6.038, 15.983], [2.64, 6.139, 17.075], [0.888, 6.683, 15.794], [9.769, 8.545, 16.396], [6.121, 1.165, 16.816], [4.905, 2.37, 15.221], [2.14, 10.313, 16.233], [6.103, 10.101, 14.952], [3.014, 9.85, 17.077], [6.658, 4.652, 18.987], [8.273, 9.903, 17.258], [6.782, 5.75, 16.214], [6.668, 7.819, 13.295]]}, "structure_after_r2SCAN": {"cell_angstrom": [10.5, 10.5, 30.0], "elements": "O Si Si O O Si Si O O Si O O O O O O Si Si O O O O O Si O O O O O Si O O Si Si Si O O O O O Si O Si O O Si O Si O O O O O O Si Si Si O Si O Si O O O O O Si Si Si O O O O O O O Hf O O Hf Hf O Hf O Hf O O Hf O O O Hf O O Hf O Hf O O Hf O O O O Hf O O O Hf Hf O O O Hf O Hf O Hf O O O Hf O Hf O Hf O O O Hf O O Hf O O Hf O Hf O O O Hf O O O O O Y O O Y C O C O O Y Y O C O O O O C O", "tags": "0111011010010010000011001111000001011000110100110100011000110100110110001221211212112121121222211112112222122112222121112112211212111221221121221111111111111111111111", "positions_angstrom": [[3.617, 1.126, 7.517], [0.345, 0.343, 11.636], [8.131, 1.112, 11.972], [8.086, 1.039, 10.343], [2.63, 7.328, 5.69], [6.018, 6.496, 12.458], [2.603, 2.076, 11.579], [6.095, 4.151, 5.928], [2.017, 7.414, 12.417], [1.507, 3.139, 6.313], [9.418, 0.23, 6.144], [1.714, 8.217, 9.992], [2.141, 4.634, 6.074], [0.182, 6.115, 6.136], [6.158, 3.259, 10.378], [10.441, 2.784, 5.981], [6.279, 2.517, 6.118], [1.749, 6.162, 6.466], [7.219, 9.412, 6.996], [8.988, 1.961, 8.067], [3.781, 2.408, 12.616], [9.658, 1.006, 12.507], [2.459, 2.173, 5.416], [8.832, 9.543, 7.097], [6.45, 4.888, 12.639], [4.279, 8.359, 11.196], [10.227, 6.756, 11.172], [4.455, 6.461, 12.977], [9.32, 8.074, 6.701], [2.61, 7.685, 8.786], [4.846, 8.746, 6.457], [6.202, 2.205, 7.717], [6.778, 5.261, 6.918], [7.32, 9.217, 13.772], [9.443, 6.507, 7.072], [0.167, 0.942, 10.114], [7.643, 2.631, 12.344], [1.699, 2.822, 7.908], [9.465, 6.393, 8.704], [7.808, 2.2, 5.666], [0.903, 7.868, 11.341], [6.087, 6.57, 10.84], [3.26, 8.761, 6.234], [8.35, 4.852, 10.775], [5.09, 1.649, 5.401], [9.194, 1.832, 6.442], [3.018, 1.71, 10.054], [3.564, 7.859, 12.624], [9.324, 9.931, 8.596], [1.161, 10.075, 16.145], [3.969, 6.852, 9.1], [2.619, 8.9, 7.712], [6.53, 4.688, 8.418], [0.18, 9.248, 11.755], [7.189, 3.922, 11.463], [3.077, 2.262, 8.544], [6.088, 8.315, 7.363], [6.265, 6.781, 6.873], [9.638, 5.653, 10.15], [1.818, 0.774, 12.139], [3.602, 1.123, 5.886], [2.308, 5.148, 10.717], [8.343, 5.433, 6.573], [1.749, 6.509, 8.074], [7.279, 10.358, 12.53], [8.776, 8.812, 14.247], [5.746, 3.326, 8.795], [9.281, 0.893, 9.27], [5.085, 7.547, 10.049], [5.972, 8.356, 8.996], [3.092, 10.142, 5.384], [4.138, 3.494, 8.644], [5.031, 1.566, 18.042], [0.931, 8.178, 21.971], [0.979, 9.93, 23.926], [2.134, 9.848, 20.293], [2.345, 9.928, 22.451], [6.196, 5.312, 15.485], [8.114, 2.85, 16.537], [7.594, 2.921, 22.469], [0.733, 8.153, 19.809], [6.183, 1.176, 21.981], [8.487, 3.194, 18.391], [4.786, 2.911, 20.23], [10.186, 4.672, 23.561], [9.788, 4.819, 18.312], [9.038, 9.926, 23.991], [0.733, 4.637, 19.768], [2.101, 2.94, 20.34], [8.705, 4.671, 22.182], [2.107, 4.561, 18.358], [7.594, 6.422, 22.469], [3.781, 9.926, 23.985], [9.04, 6.425, 23.991], [2.345, 2.927, 22.448], [7.62, 1.139, 18.503], [5.867, 8.19, 19.858], [8.195, 6.29, 16.149], [4.59, 4.631, 18.289], [7.597, 9.923, 22.464], [2.046, 8.18, 18.327], [4.55, 8.122, 18.255], [6.224, 2.921, 23.941], [6.178, 4.671, 21.983], [2.344, 6.428, 22.45], [3.46, 8.178, 22.167], [10.063, 6.468, 20.184], [8.708, 8.173, 22.177], [10.184, 8.174, 23.561], [5.913, 4.71, 19.885], [7.316, 6.421, 20.386], [6.18, 8.167, 21.982], [9.039, 2.921, 23.994], [10.186, 1.175, 23.56], [6.225, 6.42, 23.942], [3.335, 9.771, 18.472], [0.928, 4.677, 21.969], [6.053, 1.229, 19.836], [10.184, 10.058, 19.65], [2.569, 5.06, 14.795], [0.981, 2.927, 23.926], [3.515, 2.937, 18.706], [7.343, 3.014, 20.243], [4.927, 4.675, 23.563], [6.223, 9.924, 23.932], [3.362, 6.374, 18.511], [2.07, 6.403, 20.211], [3.462, 1.176, 22.165], [7.293, 9.887, 20.332], [4.927, 8.174, 23.563], [4.785, 6.428, 20.076], [7.289, 8.076, 18.424], [0.952, 1.161, 19.889], [3.458, 4.68, 22.167], [0.98, 6.425, 23.927], [8.509, 9.726, 18.568], [0.933, 1.181, 21.969], [4.928, 1.174, 23.561], [4.814, 10.043, 19.857], [10.185, 2.64, 19.463], [8.711, 1.174, 22.174], [8.6, 6.424, 18.806], [3.782, 2.927, 23.978], [3.782, 6.428, 23.982], [1.428, 3.239, 11.483], [2.344, 1.036, 14.947], [9.825, 8.009, 18.118], [4.371, 4.008, 14.102], [3.724, 9.025, 13.645], [2.321, 1.19, 18.418], [4.351, 0.505, 14.124], [1.407, 4.353, 10.751], [0.26, 4.446, 10.073], [2.246, 6.063, 15.568], [3.142, 6.391, 16.452], [1.157, 6.702, 15.456], [10.132, 8.572, 15.881], [6.822, 1.225, 16.342], [5.245, 2.326, 15.013], [2.255, 10.626, 15.819], [6.319, 9.994, 14.802], [3.388, 10.218, 16.368], [7.26, 4.867, 18.365], [8.658, 10.097, 16.678], [7.195, 5.768, 15.851], [6.724, 7.742, 13.171]]}, "run_times": ["melt and quench of 2 cells with the learned potential PET-MAD, 64 runs (166 atoms): 2,106 to 6,745 s each on 4 vCPUs (AMD EPYC, Intel Xeon).", "r²SCAN relaxation, 125 runs (166 atoms): 161 to 999 s each on 16 vCPUs (AMD EPYC, Intel Xeon).", "HSE06 single point, 4 runs (166 atoms): 435 to 1,223 s each on 16 vCPUs (AMD EPYC, Intel Xeon)."]}